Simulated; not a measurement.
{"material": "GaN with B on 16.7% of the cation sites, as a (0001) film at +1% biaxial strain", "wanted": "its permittivity, stiffness and piezoelectric constants", "series": ["GaN with 8 X on cation sites, in a cell of 48 formula units, as a film at +1% strain: the element X changes", "Wurtzites with 8 B on cation sites, in a cell of 48 formula units, as a film at +1% strain: the host changes", "GaN with n B on cation sites, in a cell of 48 formula units, as a film at +1% strain: the number n changes", "GaN with 8 B on cation sites, in a cell of 48 formula units, as a film: the strain changes"], "method": "Plane-wave PAW DFT in our DFT code, at 0 K, in a neutral periodic cell of 48 formula units, Ga40B8N48, with a smooth cutoff centred at 570 eV (510 in HSE06). Structures were searched with the learned potential PET-MAD, and relaxed on the forces of r²SCAN+rVV10. The cations are in one fixed quasi-random arrangement. The film is a bulk cell with no surfaces, whose plane is held at this strain from the same composition's stress-free wurtzite phase (positive is tensile). Its height is free. Values in r²SCAN, PBEsol and LDA are each relaxed again in that functional, on its own lattice. Gaps are between the last filled and the first empty level on four k-points that include Γ, after a search for lower electronic states, and HSE06's are on the r²SCAN+rVV10 structures. Optical permittivities and Born charges are by perturbation theory, on k-points that our DFT code refines. The ions' harmonic response, the stiffness and the Berry phases are by finite differences on a shifted 2×2×2 k-mesh.", "definitions": "Permittivities are relative and at fixed strain, stiffnesses are at fixed field, and piezoelectric constants are the proper ones. All are those of one domain, with no part from moving walls, hopping defects or a change of phase. Axis 3 is c, from a cation to the anion that it bonds along c, and the tensors are averaged about it. d33f = e33/C33 and e31f = e31 − e33·C13/C33 are a clamped film's, kt² = e33²/(e33² + ε₀·ε33·C33), and the sound speed is the longitudinal one at open circuit. Stiffnesses are the slopes of the stress in the strained state, and C13 is that of σ3. The effective polar frequency is that at which one vibration with all the Born charges' strength would give the ions' part of the permittivity. The shifts are means along axis 3, for a field or a strain along it, and linearity is tested only there. Coordinations are Hoppe's effective ones.", "known_errors": ["Mean errors of r²SCAN+rVV10 against measurements at room temperature, with marks that were set beforehand: undoped wurtzites' stiffness, 5% on 15 values (mark 10%); undoped wurtzites' piezoelectric constants, 17% on 6 values (mark 20%); undoped wurtzites' static permittivity, 8% on 5 values (mark 15%); d33 in wurtzite alloys other than AlScN, 57% on 4 values (mark 30%), which misses; their gain in d33, 37% on 6 changes with doping (mark 50%); wurtzites' optical permittivity, 12% on 11 values (mark 10%) and 37% on 5 changes with doping (mark 50%), which misses.", "For GaN alone, the sizes were off by these amounts: static permittivity +0 to +1% (2 values); stiffness −2 to +5% (5 values); optical permittivity +1% (1 value).", "Most alloys' measured values are films' or resonators', and laboratories differ by up to about half, so that error may not all be the method's. Strained films, GaN's piezoelectric constants and hosts other than AlN, GaN and ZnO weren't checked against measurements.", "Against denser k-meshes, in three alloys, the semilocal permittivities, stiffnesses and e33 moved by 0.2% at most, and the shears' e by under 2%.", "In 8 polar cells VASP, along our DFT code's patterns of shifts, differed on average by 12.6% in the ions' part of ε33, 1.2% in e33 and 0.3% in C33.", "In 12 nitride alloys, the standard deviation between two or three quasi-random arrangements was 0 to 8% in e33, 1 to 12% in d33f and 0 to 5% in ε33."], "doubts": ["Some of these results are doubtful; see the notes after them."], "phases": {"wurtzite": {"static_permittivity_33": {"r²SCAN+rVV10": 13.85, "r²SCAN": 12.14, "PBEsol": 12.25, "LDA": 11.43}, "static_permittivity_11": {"r²SCAN+rVV10": 10.67, "r²SCAN": 10.7, "PBEsol": 10.85, "LDA": 10.4}, "optical_permittivity_33": {"r²SCAN+rVV10": 5.53, "r²SCAN": 5.58, "PBEsol": 5.98, "LDA": 5.79}, "optical_permittivity_11": {"r²SCAN+rVV10": 5.42, "r²SCAN": 5.42, "PBEsol": 5.85, "LDA": 5.68}, "e33_C_per_m2": {"r²SCAN+rVV10": -1.12, "r²SCAN": 0.01, "PBEsol": 0.23, "LDA": 0.5}, "e31_C_per_m2": {"r²SCAN+rVV10": 0.07, "r²SCAN": -0.27, "PBEsol": -0.18, "LDA": -0.24}, "e15_C_per_m2": {"r²SCAN+rVV10": -0.08, "r²SCAN": -0.06, "PBEsol": -0.11, "LDA": -0.14}, "d33f_pm_per_V": {"r²SCAN+rVV10": -3.79, "r²SCAN": 0.02, "PBEsol": 0.61, "LDA": 1.21}, "e31f_C_per_m2": {"r²SCAN+rVV10": 0.54, "r²SCAN": -0.27, "PBEsol": -0.24, "LDA": -0.37}, "thickness_coupling_kt2_percent": {"r²SCAN+rVV10": 3.3, "r²SCAN": 0.0, "PBEsol": 0.1, "LDA": 0.6}, "C33_GPa": {"r²SCAN+rVV10": 296, "r²SCAN": 371, "PBEsol": 371, "LDA": 411}, "C11_GPa": {"r²SCAN+rVV10": 377, "r²SCAN": 376, "PBEsol": 363, "LDA": 386}, "C12_GPa": {"r²SCAN+rVV10": 127, "r²SCAN": 124, "PBEsol": 121, "LDA": 129}, "C13_GPa": {"r²SCAN+rVV10": 125, "r²SCAN": 95, "PBEsol": 104, "LDA": 109}, "C44_GPa": {"r²SCAN+rVV10": 110, "r²SCAN": 109, "PBEsol": 106, "LDA": 112}, "sound_speed_along_c_km_per_s": {"r²SCAN+rVV10": 7.2, "r²SCAN": 7.97, "PBEsol": 7.95, "LDA": 8.28}, "gap_eV": {"r²SCAN+rVV10": 2.76, "r²SCAN": 2.53, "PBEsol": 2.29, "LDA": 2.53, "HSE06": 3.66}, "lattice_constants_A": {"r²SCAN+rVV10": [3.101, 4.996], "r²SCAN": [3.107, 5.026], "PBEsol": [3.105, 5.002], "LDA": [3.079, 4.957]}, "what_explains_them_in_r²SCAN+rVV10": {"c_over_a": 1.611, "mean_u": 0.379, "least_and_most_buckling_of_a_column_A": [0.52, 0.84], "volume_per_cation_site_A3": 20.8, "density_g_per_cm3": 5.9, "by_element": {"Ga": {"coordination": 4.0, "bond_A": 1.942, "bader_charge_e": 1.66, "born_charge_11_33_e": [2.62, 2.77], "shift_against_N_pm_per_MV_per_cm": 0.48, "shift_against_N_pm_per_percent_of_strain": 0.24}, "B": {"coordination": 3.8, "bond_A": 1.642, "bader_charge_e": 2.19, "born_charge_11_33_e": [2.37, 2.39], "shift_against_N_pm_per_MV_per_cm": 1.44, "shift_against_N_pm_per_percent_of_strain": -3.47}, "N": {"coordination": 3.4, "bond_A": 1.844, "bader_charge_e": -1.74, "born_charge_11_33_e": [-2.58, -2.7]}}, "mean_stress_in_the_plane_GPa": 4.3, "effective_polar_frequency_11_33_per_cm": [541, 448], "ions'_part_of_the_permittivity_33": {"linear": 8.31, "between fields of ±1 MV/cm": 15.48}, "with_the_ions_clamped": {"e33_C_per_m2": -0.84, "C33_GPa": 499}, "ions'_part_of_e33_C_per_m2": {"linear": -0.28, "between strains of ±0.5%": -0.8}}}}, "changes": {"from": "GaN with B on 16.7% of the cation sites, as a (0001) film at 0% biaxial strain", "the wurtzite phase's static permittivity along c": {"r²SCAN+rVV10": 2.01, "r²SCAN": 0.37, "PBEsol": -0.63, "LDA": -2.02, "methods_agree_on_the_sign": "no"}, "the wurtzite phase's e33, in C/m²": {"r²SCAN+rVV10": -1.1, "r²SCAN": -0.02, "PBEsol": 0.57, "LDA": 1.67, "methods_agree_on_the_sign": "no"}, "the wurtzite phase's d33 with its plane clamped, in pm/V": {"r²SCAN+rVV10": -3.73, "r²SCAN": -0.05, "PBEsol": 1.56, "LDA": 5.04, "methods_agree_on_the_sign": "no"}, "the wurtzite phase's thickness coupling kt², in %": {"r²SCAN+rVV10": 3.3, "r²SCAN": 0.0, "PBEsol": -0.2, "LDA": -3.0, "methods_agree_on_the_sign": "no"}, "the wurtzite phase's C33, in GPa": {"r²SCAN+rVV10": -100, "r²SCAN": -28, "PBEsol": 17, "LDA": 106, "methods_agree_on_the_sign": "no"}}, "r²SCAN+rVV10_structure_of_the_wurtzite_phase": {"cell_A": [[9.303, 0.0, 0.0], [0.0, 10.742, 0.0], [0.0, 0.0, 9.992]], "fractional_positions": {"Ga": "0.9971 0.9975 0.0013; 0.1687 0.2530 0.0005; 0.9976 0.1729 0.2502; 0.1711 0.4250 0.2536; 0.0064 0.9992 0.5009; 0.1747 0.2506 0.5006; 0.0002 0.1664 0.7514; 0.1784 0.4268 0.7443; 0.9937 0.4979 0.0067; 0.1776 0.7449 0.9999; 0.9963 0.6631 0.2507; 0.1758 0.9100 0.2576; 0.0046 0.5020 0.4959; 0.1835 0.7427 0.4997; 0.0042 0.6665 0.7523; 0.1768 0.9087 0.7435; 0.3402 0.9997 0.9989; 0.4998 0.2510 0.9927; 0.3365 0.1631 0.2560; 0.5000 0.4302 0.2518; 0.4917 0.2557 0.5054; 0.3351 0.1702 0.7435; 0.3392 0.5069 0.9888; 0.5005 0.7489 0.0056; 0.4991 0.9074 0.2498; 0.4900 0.7439 0.4919; 0.4966 0.9119 0.7497; 0.8288 0.2485 0.0072; 0.6631 0.1737 0.2435; 0.6554 0.0033 0.4990; 0.8309 0.2534 0.4944; 0.6608 0.1698 0.7561; 0.8252 0.4160 0.7490; 0.6655 0.4999 0.0069; 0.8222 0.7529 0.0069; 0.8234 0.9147 0.2464; 0.6570 0.5002 0.4939; 0.8290 0.7516 0.4967; 0.6537 0.6595 0.7494; 0.8249 0.9176 0.7566", "B": "0.3354 0.9977 0.5026; 0.5007 0.4241 0.7450; 0.3401 0.6546 0.2522; 0.3383 0.5023 0.4880; 0.3419 0.6626 0.7445; 0.6640 0.0001 0.0030; 0.8340 0.4231 0.2572; 0.6702 0.6579 0.2580", "N": "0.0013 0.9950 0.1947; 0.1711 0.2543 0.1942; 0.0028 0.1697 0.4410; 0.1942 0.4284 0.4493; 0.0008 0.9933 0.6939; 0.1658 0.2551 0.6907; 0.9988 0.1673 0.9446; 0.1665 0.4223 0.9400; 0.9785 0.4887 0.2027; 0.1939 0.7338 0.1982; 0.0042 0.6738 0.4414; 0.1929 0.9225 0.4523; 0.9959 0.4992 0.6873; 0.1943 0.7308 0.6936; 0.9968 0.6706 0.9481; 0.1697 0.9141 0.9374; 0.3358 0.9975 0.1876; 0.4948 0.2618 0.1862; 0.3358 0.1427 0.4502; 0.4728 0.4267 0.4432; 0.3369 0.0022 0.6662; 0.4980 0.2784 0.6982; 0.3324 0.1653 0.9346; 0.5025 0.4181 0.9133; 0.3349 0.5229 0.1859; 0.4983 0.7247 0.2043; 0.3357 0.6403 0.4196; 0.4764 0.9224 0.4456; 0.3545 0.5131 0.6846; 0.4778 0.7385 0.6890; 0.3404 0.6695 0.9085; 0.5222 0.9243 0.9472; 0.6617 0.0026 0.1673; 0.8297 0.2779 0.2002; 0.6590 0.1720 0.4361; 0.8323 0.4213 0.4182; 0.6600 0.0025 0.6884; 0.8302 0.2481 0.6874; 0.6656 0.1445 0.9508; 0.8284 0.4140 0.9392; 0.6847 0.5108 0.2065; 0.8057 0.7374 0.2009; 0.6641 0.6671 0.4177; 0.8289 0.9218 0.4383; 0.6441 0.4888 0.6892; 0.8268 0.7472 0.6905; 0.6640 0.6641 0.9389; 0.8086 0.9275 0.9521"}}, "notes_on_the_results": {"doubts": ["The wurtzite phase's ions don't respond linearly to fields of ±1 MV/cm in r²SCAN+rVV10, so its linear values may hold only for much smaller ones.", "The wurtzite phase's ions don't respond linearly to strains of ±0.5% in r²SCAN+rVV10, so its linear values may hold only for much smaller ones.", "The methods disagree widely on the wurtzite phase's d33 with its plane clamped, in pm/V: from -3.79 to 1.21."]}, "run_times": ["one phase's search with PET-MAD, and its r²SCAN+rVV10 relaxations in our DFT code (96 atoms): 242 s on 4 vCPUs (AMD EPYC).", "one phase's search with PET-MAD, and its r²SCAN+rVV10 relaxations in our DFT code (96 atoms): 132 s on 8 vCPUs (AMD EPYC).", "one phase's r²SCAN+rVV10 relaxations in our DFT code as a clamped film, with starts and steps from PET-MAD (96 atoms): 149 s on 8 vCPUs (AMD EPYC).", "r²SCAN+rVV10 relaxations and responses to fields and strains, for 1 phase, in our DFT code (96 atoms): 120 s on one H200.", "the phases relaxed again in r²SCAN, in our DFT code, with steps from PET-MAD (96 atoms): 136 s on 8 vCPUs (AMD EPYC).", "r²SCAN relaxations and responses to fields and strains, for 1 phase, in our DFT code (96 atoms): 67 s on one H200.", "the phases relaxed again in PBEsol, in our DFT code, with steps from PET-MAD (96 atoms): 71 s on 8 vCPUs (AMD EPYC).", "PBEsol relaxations and responses to fields and strains, for 1 phase, in our DFT code (96 atoms): 73 s on one H200.", "the phases relaxed again in LDA, in our DFT code, with steps from PET-MAD (96 atoms): 84 s on 8 vCPUs (AMD EPYC).", "LDA relaxations and responses to fields and strains, for 1 phase, in our DFT code (96 atoms): 55 s on one H200.", "HSE06 single points in our DFT code, with a search for lower electronic states (96 atoms): 13 s on one H200."]}